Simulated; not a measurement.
{"formula": "Cu2In2SeS3", "space_group": "C2", "property": "point defect", "of": {"defect": "N on S's site", "site": ["S", "2b", 0, 0.2086, 0.5]}, "method": {"name": "r²SCAN supercell at one k-point, searched from several starting structures in PBEsol, corrected for its size, and set against HSE06's band edges", "program": "VASP 6.6.1, with our DFT code for the band edges and the permittivity, and pydefect 0.10.1 for the correction", "known_error": "Twenty-four acceptors' levels were 0.26 eV from measured ones on average, and mostly too deep; formation energies were 0.5 eV off for Schottky and Frenkel pairs, nearly all in halides, and a like calculation of neutral oxygen vacancies was 0.8 eV off."}, "notes": ["N₂ is taken as no richer than at 1000 K and 1 bar, and all else is at 0 K.", "The remaining notes are on the crystal's structure and ground state.", "r²SCAN puts Cu's and Ag's filled d levels too high, so such a compound's gap is typically 0.6 to 1.1 eV too narrow, and can close."], "caution": "Some of these results are doubtful; see the notes after them.", "structure": {"cell": {"a": 12.565, "b": 5.593, "c": 5.586, "beta": 116.28}, "sites": [["Cu", "4c", 0.1324, 0, 0.3984], ["In", "4c", 0.1263, 0.4805, 0.8717], ["Se", "2a", 0, 0.7727, 0], ["S", "2b", 0, 0.2086, 0.5], ["S", "4c", 0.25, 0.7368, 0.7243]], "relaxed_in": "r²SCAN", "starting_structure": "a calculated one from the Open Quantum Materials Database"}, "values": {"host_band_gap_eV": 1.09, "stable_charges": [0, -1], "transition_levels": [{"charges": "0/-1", "above_valence_band_eV": 0.18, "below_conduction_band_eV": 0.91, "kind": "probably a shallow acceptor"}], "formation_energy_with_fermi_level_at_valence_band_top_eV": {"0": 3.03, "-1": 3.21}, "formation_energy_with_fermi_level_in_mid_gap_eV": 2.67, "growth_for_these_energies": {"favours_the_defect": "most", "chemical_potentials_from_elements_at_0_K_eV": {"N": -1.03, "S": -1.04}, "in_equilibrium_with": ["elemental Cu", "N₂ gas at 1000 K and 1 bar", "solid CuInS₂ from the Materials Project", "solid InSe from the Materials Project"]}, "unpaired_electrons": {"0": 1, "-1": 0}}, "ground_state": {"method": "r²SCAN", "program": "our DFT code", "energy_above_hull_meV_per_atom": 3, "magnetic_order": "none"}, "notes_on_the_results": {"notes": ["Charges from +1 to −1 were calculated, in a supercell of 48 atoms whose images lie 10.5 Å apart. There, at one mean-value k-point, away from Γ, VASP relaxed seven defect structures with PBEsol, and then, with r²SCAN, the best at each charge that the defect held. A relaxation stops, often at its first step in the second functional, once it is predicted to gain under 4 meV more in the first or 8 meV in the second, and that gain is counted. One that runs out of steps may have up to 50 meV left. The size correction (after Kumagai and Oba) uses a static permittivity of 11.1 to 11.9 by axis, from our DFT code's perturbation theory with r²SCAN. That functional gives this crystal a direct gap of only 0.29 eV, so the permittivity is a rough one, from a coarse k-mesh that avoids the points of high symmetry. Of two sites it is on the one that is lowest at a charge of −1, by 0.04 eV in PBEsol. Its other charges were started only there, and on another site its levels may differ.", "Aligned by the mean electrostatic potential, HSE06's valence-band top lies 0.66 eV below r²SCAN's, and its conduction-band bottom 0.12 eV above r²SCAN's, whose gap is 0.30 eV with the supercell's settings. Unless it is said below, a deep level stays put while those edges move, so its depth changes by that edge's shift.", "At a charge of 0 the hole has a wide orbital made of the band's own states, so that hole's energy is counted from the valence-band top, and moves with it from r²SCAN to HSE06.", "At a charge of −1, it has 2 Cu at 1.95 Å and 2 In at 2.11 Å, where S had 2 Cu at 2.30 Å and 2 In at 2.49 Å. At a charge of 0, with one unpaired electron and 41% of the atoms' spin on two Cu and one N, it has 2 Cu at 1.95 Å and 2 In at 2.12 Å, where S had 2 Cu at 2.30 Å and 2 In at 2.49 Å.", "These energies put the crystal 3 meV per atom above its competing phases of other formulas, which is within the functional's error, so it is taken as level with them, which narrows the chemical potentials' range or fixes them.", "The following capture's numbers are only for information, and aren't settled, since a carrier has a wide orbital, which so small a cell confines. At a charge of 0 the defect can capture an electron from the conduction-band bottom, which frees 0.90 eV. The atoms then move, by 1.1 amu^½ Å in mass-weighted distance, and give 0.07 eV to phonons, so the emission peaks at 0.83 eV. Of that relaxation, 0.05 eV is the correction for the cell's size, mostly for the ions' polarisation beyond it. The motion and its forces are only those within the cell. They relax too little within the cell for the phonons' energy to be told from noise, but by a classical estimate the band is 0.14 eV wide at half its height at 300 K. As it came, that energy is 32 meV, for a Huang–Rhys factor of 2.2, which is only for information. The two states' parabolas cross 2.5 eV up, which is the classical barrier to capture without light. Any error in HSE06's gap passes into these energies.", "The level (0/−1) is probably shallow, since nearly all of its depth is the correction for the cell's size. Only the nearest neighbours are listed, so longer bonds may be left out."]}, "run_times": {"this_property": ["Our DFT code, r²SCAN single point (8 atoms, 48 k-points): 8 s on 4 vCPUs (AMD EPYC).", "Our DFT code, HSE06 single point (8 atoms, 100 k-points): 77 s on 16 vCPUs (AMD EPYC).", "Our DFT code, r²SCAN single point with band energies (8 atoms, 135 k-points, bands at 4 k-points): 17 s on 4 vCPUs (AMD EPYC).", "Our DFT code, r²SCAN DFPT permittivity and Born charges with their ground state (8 atoms, 48 k-points): 1.9 min on 16 vCPUs (AMD EPYC).", "Our DFT code, r²SCAN DFPT Γ-point phonons with their ground state (8 atoms, 48 k-points): 12 min on 16 vCPUs (AMD EPYC).", "pydefect, finite-size charge corrections, 8 runs: 1 to 2 s each on 4 vCPUs (AMD EPYC), summing to 15 s.", "Its runs, timed or not, include those on the perfect crystal, and any on an element, but not those behind its hull of competing phases."]}}